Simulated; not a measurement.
{"formula": "BaPtIn6", "space_group": "P4/mmm", "property": "Bader charges", "method": {"name": "r²SCAN, with Bader's analysis of the density", "program": "our DFT code", "known_error": "In our tests on over 100 crystals, our DFT code's and VASP's mean charges of an element differed by 0.01 e in the median, and by about 0.3 e at most, in perchlorates, where our DFT code's match a calculation with all the electrons."}, "notes": ["Sites are numbered by element in the order of the structure's list, and are given only where an element's atoms differ by 0.05 e or more.", "A Bader charge is not an oxidation state: in a salt it's usually smaller, and in an alloy it also counts how the atoms share the space.", "Our own script averages the atoms' charges, and gives any maximum of the density on a bond between two like atoms of a non-metal or metalloid to those atoms.", "Electrons between the atoms, as in an electride, count as an atom's unless the density has a maximum there.", "The values leave out spin–orbit coupling."], "structure": {"cell": {"a": 4.793, "c": 9.229}, "sites": [["Ba", "1a", 0, 0, 0], ["Pt", "1b", 0, 0, 0.5], ["In", "2h", 0.5, 0.5, 0.1517], ["In", "4i", 0, 0.5, 0.338]], "relaxed_in": "r²SCAN", "starting_structure": "a calculated one from the Open Quantum Materials Database"}, "values": {"mean_charges_e": {"Ba": 1.22, "Pt": -1.3, "In": 0.01}, "charges_of_unlike_sites_e": {"In1": -0.48, "In2": 0.26}, "mean_basin_volumes_Å3": {"Ba": 29.1, "Pt": 26.6, "In": 26.1}}, "ground_state": {"method": "r²SCAN", "program": "our DFT code", "energy_above_hull_meV_per_atom": 18, "magnetic_order": "none"}, "run_times": {"this_property": ["Our DFT code, r²SCAN single point with Bader charges (8 atoms, 432 k-points): 19 s on 4 vCPUs (AMD EPYC)."]}}